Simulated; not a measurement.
{"formula": "Li4SnS4", "space_group": "Pnma", "property": "electronic permittivity and Born charges", "method": {"name": "HSE06 perturbation theory, with the ions held, on the structure from r²SCAN", "program": "dft", "known_error": "In our tests of HSE06 on 19 crystals without moments, the electronic permittivity was typically 2% from the measured one, and at worst 35% too low."}, "notes": ["The indices and the reflectance, at normal incidence, hold well below the gap and above the vibrations, and the polarisability is by Clausius and Mossotti's relation. A single permittivity is a mean over directions, and the single index and the reflectance follow from the mean electronic permittivity. The principal indices are listed lowest first, and the birefringence is their spread.", "Tensors have x along a and y in the plane of a and b, and a Born tensor is that of the atom at its site's listed position, with a row for each direction of the field. An element's sites are numbered in the structure's order.", "The structure's stability wasn't tested in HSE06.", "The values leave out spin–orbit coupling.", "The remaining notes are on the crystal's structure and ground state.", "The gap in r²SCAN is typically 20 to 30% too narrow, by our tests."], "caution": "The crystal's structure or ground state is in some doubt; see the notes after the results.", "structure": {"cell": {"a": 14.254, "b": 7.89, "c": 6.349}, "sites": [["Li", "4a", 0, 0, 0], ["Li", "4c", 0.0911, 0.25, 0.3732], ["Li", "8d", 0.1775, 0.5041, 0.822], ["Sn", "4c", 0.4084, 0.25, 0.8578], ["S", "4c", 0.0692, 0.25, 0.7648], ["S", "4c", 0.418, 0.25, 0.2342], ["S", "8d", 0.1603, 0.0003, 0.2135]], "relaxed_in": "r²SCAN", "starting_structure": "a calculated one from the Materials Project"}, "values": {"electronic_permittivity": 4.09, "refractive_index": 2.02, "principal_refractive_indices": [1.955, 2.026, 2.087], "birefringence": 0.133, "reflectance_below_the_gap": 0.115, "electronic_polarisability_Å3_per_formula_unit": 21.6, "electronic_permittivity_tensor": [[3.82, 0, 0], [0, 4.1, 0], [0, 0, 4.36]], "born_charges_e": [{"site": "Li1", "mean": 1.19, "tensor": [[0.94, -0.21, 0.11], [-0.19, 1.22, -0.14], [-0.06, 0.18, 1.41]]}, {"site": "Li2", "mean": 0.99, "tensor": [[0.85, 0, -0.11], [0, 1.17, 0], [-0.19, 0, 0.94]]}, {"site": "Li3", "mean": 1.1, "tensor": [[1.31, 0.19, -0.12], [-0.12, 0.93, 0.16], [0.1, -0.14, 1.05]]}, {"site": "Sn", "mean": 2.74, "tensor": [[2.37, 0, 0.06], [0, 2.79, 0], [-0.02, 0, 3.05]]}, {"site": "S1", "mean": -1.82, "tensor": [[-2.12, 0, -0.22], [0, -1.65, 0], [-0.29, 0, -1.7]]}, {"site": "S2", "mean": -1.75, "tensor": [[-1.34, 0, 0.02], [0, -1.56, 0], [-0.06, 0, -2.36]]}, {"site": "S3", "mean": -1.77, "tensor": [[-1.67, -0.21, 0.04], [-0.34, -1.91, 0.26], [0.06, 0.15, -1.73]]}]}, "ground_state": {"method": "r²SCAN", "program": "dft", "energy_above_hull_meV_per_atom": 0, "magnetic_order": "none"}, "notes_on_the_results": {"notes": ["The remaining notes are on the crystal's structure and ground state.", "Learned potentials relaxed some other structures of this formula and put them higher, and DFT didn't calculate them, so one may still be lower."]}, "run_times": {"this_property": ["HSE06 single point (36 atoms, 8 k-points): 35 s on 16 vCPUs (AMD EPYC).", "HSE06 DFPT permittivity and Born charges with their ground state (36 atoms, 8 k-points, further k-points of its own for the field's response): 2.5 min on 32 vCPUs (Intel Xeon).", "Together these used 90 vCPU-minutes."]}}